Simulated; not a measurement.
{"formula": "K3NpPu2O9", "space_group": "Cm", "property": "magnetic ordering temperature, exchange couplings and magnons", "method": {"name": "r²SCAN+U (U = 1 eV on Np and 1 eV on Pu) fit to collinear orders' energies, with a classical Monte Carlo", "program": "The DFT code and UppASD 6.0.2", "known_error": "Our tests had too few crystals with such spins to give its error."}, "notes": ["Because of the f moments of Np and Pu, none of the figures below is given as a value.", "The couplings are from the energies of collinear orders, with the relaxed crystal held. 22 runs were made, in cells of up to 60 atoms. The k-meshes have 12 to 24 points.", "The Curie–Weiss temperature is much rougher than an ordering temperature, and can have the wrong sign where couplings compete.", "With a U the couplings and magnons may still be too strong. Classical spins order too low, which can hide that in the temperature.", "An element's sites are numbered as they come in the structure.", "The remaining notes are on the crystal's structure and ground state.", "The ground state's moments on neptunium and plutonium are the spins alone, without the orbital moments that spin–orbit coupling brings. The real moments on neptunium and plutonium, and their order, may be quite different, or they may vanish.", "With spin–orbit coupling a gap in r²SCAN+U is usually too narrow, so it needn't be nearer the real one than the gap without.", "r²SCAN+U can choose the wrong magnetic order, or give one to a crystal that really has none.", "With a U, an order of the f orbitals can distort a crystal far more than it really does."], "values": {"neel_temperature_K": null}, "structure": {"cell": {"a": 10.512, "b": 6.048, "c": 7.412, "beta": 90.15}, "sites": [["K", "2a", 0, 0, 0], ["K", "2a", 0.3321, 0, 0.3373], ["K", "2a", 0.6655, 0, 0.6703], ["Np", "2a", 0.6655, 0, 0.1709], ["Pu", "2a", 0.3327, 0, 0.8344], ["Pu", "2a", 0.9992, 0, 0.5022], ["O", "2a", 0.1626, 0, 0.6634], ["O", "2a", 0.506, 0, 0.0107], ["O", "2a", 0.8288, 0, 0.332], ["O", "4b", 0.0838, 0.256, 0.3321], ["O", "4b", 0.2444, 0.2592, 0.0122], ["O", "4b", 0.4171, 0.2556, 0.6655]], "relaxed_in": "r²SCAN+U (U = 1 eV on Np and 1 eV on Pu)", "starting_structure": "a calculated one from the Alexandria database"}, "ground_state": {"method": "r²SCAN+U", "program": "dft", "energy_above_hull_meV_per_atom": 51, "magnetic_order": "antiferromagnetic"}, "notes_on_the_results": {"notes": ["They are fitted to E = −Σ J e·e over pairs of unit vectors, so a positive J favours parallel spins. There are 16 couplings, out to 6.1 Å, which take in those of longer bonds. Of the couplings, 7 are too small to tell from none, and taken as none. The fit has no separate term for one bond within that reach, at 6.07 Å, so its coupling is either missing or taken in by others. The fit misses the energies by 0.33 meV per spin, where those energies span 20 meV per spin. With only 7 of the couplings it misses by 0.81, so the others may be standing in for something else, and the results are rough. The spins are Np 1.0, Pu1 4.0 and Pu2 3.0 μB, by the orders' net moments. Spin–orbit coupling is left out, and the functional describes the f moments of Np and Pu badly, so what follows may be far from the truth.", "The chief couplings in meV, each with the first atom's number of such neighbours and how their spins lie: Np–Pu2 −6.37 (2 at 4.27 Å, opposed), −5.38 (1 at 4.27 Å, opposed), −0.58 (2 at 6.06 Å, parallel); Pu1–Pu2 +2.42 (2 at 4.28 Å, parallel), +2.11 (1 at 4.28 Å, parallel); Np–Pu1 +1.50 (2 at 4.30 Å, parallel), +1.45 (1 at 4.30 Å, parallel); Pu1–Pu1 +0.77 (4 at 6.06 Å, parallel); Pu2–Pu2 −0.94 (4 at 6.06 Å, parallel).", "All of one atom's couplings add up to: Np +21.4, Pu1 +14.5, Pu2 +20.2 meV. In such a sum each counts as positive where it favours this order. In the model, parallel spins lie 12 meV per spin above this order, with the structure held.", "In the model this order is stable against every small turn, so no spiral, canting or other order lies lower.", "In a classical Monte Carlo (UppASD) it orders at 46 K, against 74 K in mean field. The Curie–Weiss temperature is +15 K for these classical spins.", "Magnons, by UppASD's linear spin-wave theory without anisotropy: their band is 43 meV wide, and long waves travel at 2.1 km/s in the fastest direction and 1.4 in the slowest.", "With the same couplings, quantum spins that all had one S would have mean-field and Curie–Weiss temperatures (S + 1)/S times as large as these classical ones. But the model's moments differ in size, and if the real spins do too, no such factor holds.", "The remaining notes are on the crystal's structure and ground state.", "The crystal's structure is within 0.1 Å of space group P3m1.", "The crystal's relaxation began in space group P-3m1 with 15 atoms in the primitive cell, and didn't keep that symmetry."]}, "run_times": {"this_property": ["r²SCAN+U single point, 22 runs (spin-polarised): from 58 s (30 atoms, 24 k-points) to 8.5 min (60 atoms, 12 k-points) on 16 vCPUs, summing to 92 min.", "UppASD, classical Heisenberg Monte Carlo temperature scan with the model's ground state and spin waves (6 spins and 30 couplings per cell, supercells of some thousands of spins): 54 s on 16 vCPUs (AMD EPYC).", "Together these used 25 vCPU-hours."]}}